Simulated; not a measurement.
{"material": "GaN with Mg on 2.08% of the cation sites and O on 2.08% of the anion sites, stress-free", "series": ["Wurtzites with 1 Mg on cation sites and 1 O on anion sites, in a cell of 48 formula units, stress-free: the host changes", "GaN with 1 X on cation sites and 1 O on anion sites, in a cell of 48 formula units, stress-free: the element X changes", "GaN with n Mg on cation sites and n O on anion sites, in a cell of 48 formula units, stress-free: the number n changes"], "method": "Plane-wave PAW DFT in our DFT code, with static nuclei, in a neutral periodic cell of 48 formula units, Ga47MgN47O. Structures were searched with the learned potential PET-MAD, which also proposed the steps, and relaxed on r²SCAN+rVV10's forces at the k-point (¼, ¼, ¼). Values in r²SCAN, PBEsol and LDA are each relaxed again in that functional, on its own lattice, and HSE06's are single points on the r²SCAN+rVV10 structures. Energies, gaps and charges are taken on four k-points that include Γ, after a search for lower electronic states, which also tries spin in the main method, and in the others if the gap is narrow. A gap is between the last filled and the first empty level there, a defect's included. The smooth cutoff is centred at 570 eV, or 510 eV in HSE06. The cell's size and c/a are free, and it keeps its hexagonal or cubic shape. The cations are in one fixed quasi-random arrangement. Coordinations are Hoppe's effective ones, with their weighted bond lengths. PET-MAD tried each compensating vacancy or guest anion on each site in turn, separately in each stress-free phase. The layered structure is the wurtzite's own cell, relaxed with each column's mean buckling held at zero, so it needn't be a minimum. Rock salt and zinc blende have a quasi-random arrangement of their own. Two cells' levels are lined up by the mean electrostatic potential at their N atoms. There is no vibrational, surface or interface energy.", "known_errors": ["The checks against measurements give mean differences, for r²SCAN+rVV10 unless another method is named. Our marks were set beforehand. A value's is in brackets, and changes between compositions or stresses have to be within 50% of their size, with 80% going the right way.", "The lattice constant a, against AlScN and GaScN films: 0.8% off on 13 values (mark 1%); the changes are 31% off; 9 of 9 go the right way. This met our marks.", "The ratio c/a, against AlScN, AlBN, GaScN and ZnMgO films: 0.9% off on 20 values (mark 1.5%); the changes are 33% off; 12 of 12 go the right way. This met our marks.", "The HSE06 gap, against AlScN, AlBN, AlYN and ZnMgO films: 12% off on 13 values (mark 10%); the changes are 39% off; 7 of 8 go the right way. This missed our marks.", "The dopant's share past which rock salt is lower than wurtzite, against where it first appears in films: 33% off on 4 values (mark 25%). This missed our marks. It's 49% against 35 to 40% in AlScN, 37% against 58% in ZnMgO, and 19% against 30% in AlCrN.", "Other dopants weren't checked, nor the effects of vacancies or strain.", "VASP's r²SCAN+rVV10 differs by 1% on 7 energies (of 339 meV per formula unit on average).", "In undoped crystals, on 33 energies (of 350 meV per formula unit on average), the differences from the RPA are 3% for r²SCAN+rVV10, 5% for r²SCAN, 9% for PBEsol, 6% for LDA and 4% for HSE06.", "A doped cell's stress-free phases are searched twice, the second time harder. So a lower form may remain.", "Another quasi-random arrangement of the dopants changed 36 energies between phases by 5% on average, and 27 meV per formula unit at most."], "energy_over_the_wurtzite_phase_meV_per_formula_unit": {"layered hexagonal (held flat)": {"r²SCAN+rVV10": 467.9, "r²SCAN": 473.6, "PBEsol": 447.0, "LDA": 464.7, "HSE06": 468.5, "methods_agree_on_the_sign": "yes"}, "rock salt": {"r²SCAN+rVV10": 851.6, "r²SCAN": 906.9, "PBEsol": 822.0, "LDA": 840.1, "HSE06": 916.1, "methods_agree_on_the_sign": "yes"}, "zinc blende": {"r²SCAN+rVV10": 15.4, "r²SCAN": 15.7, "PBEsol": 13.2, "LDA": 12.4, "HSE06": 20.6, "methods_agree_on_the_sign": "yes"}}, "lowest_of_these": {"r²SCAN+rVV10": "wurtzite", "r²SCAN": "wurtzite", "PBEsol": "wurtzite", "LDA": "wurtzite", "HSE06": "wurtzite"}, "changes": {"from": "GaN, stress-free", "the layered hexagonal (held flat) phase's energy over the wurtzite phase's, in meV per formula unit": {"r²SCAN+rVV10": -22.3, "r²SCAN": -21.8, "PBEsol": -21.1, "LDA": -22.3, "HSE06": -21.2, "methods_agree_on_the_sign": "yes"}, "the rock salt phase's energy over the wurtzite phase's, in meV per formula unit": {"r²SCAN+rVV10": -39.7, "r²SCAN": -40.2, "PBEsol": -38.5, "LDA": -40.5, "HSE06": -39.0, "methods_agree_on_the_sign": "yes"}, "the zinc blende phase's energy over the wurtzite phase's, in meV per formula unit": {"r²SCAN+rVV10": 1.7, "r²SCAN": 1.7, "PBEsol": 1.6, "LDA": 1.6, "HSE06": 1.7, "methods_agree_on_the_sign": "too close to tell"}, "the wurtzite phase's gap, in eV": {"r²SCAN+rVV10": -0.04, "r²SCAN": -0.03, "PBEsol": -0.04, "LDA": -0.05, "HSE06": -0.03, "methods_agree_on_the_sign": "too close to tell"}, "the wurtzite phase's last filled and first empty levels, in eV": {"HSE06": [-0.04, -0.08]}}, "phases": {"wurtzite": {"search": "PET-MAD relaxed 91 starts, of which 91 kept this phase, and r²SCAN+rVV10 refined 4.", "r²SCAN+rVV10": {"a_A": 3.18, "c_A": 5.176, "c_over_a": 1.628, "mean_u": 0.3771, "least_and_most_buckling_of_a_column_A": [0.58, 0.65], "volume_per_cation_site_A3": 22.66, "by_element": {"Ga": {"coordination": 4.0, "bond_A": 1.943, "bader_charge_e": 1.67}, "Mg": {"coordination": 4.0, "bond_A": 2.026, "bader_charge_e": 1.7}, "N": {"coordination": 4.0, "bond_A": 1.943, "bader_charge_e": -1.68}, "O": {"coordination": 4.0, "bond_A": 1.998, "bader_charge_e": -1.42}}}, "r²SCAN": {"a_A": 3.187, "c_A": 5.186}, "PBEsol": {"a_A": 3.186, "c_A": 5.187}, "LDA": {"a_A": 3.156, "c_A": 5.142}, "gap_eV": {"r²SCAN+rVV10": 2.33, "r²SCAN": 2.33, "PBEsol": 1.85, "LDA": 2.08, "HSE06": 3.23}, "lowest_sites_found": [{"what": "O", "bonded_sites": ["Ga", "Ga", "Ga", "Mg"], "nearest_dopant_A": 1.9}]}, "layered hexagonal (held flat)": {"r²SCAN+rVV10": {"a_A": 3.305, "c_A": 4.696, "c_over_a": 1.421, "mean_u": 0.5, "least_and_most_buckling_of_a_column_A": [0.0, 0.0], "volume_per_cation_site_A3": 22.21, "by_element": {"Ga": {"coordination": 3.5, "bond_A": 1.935, "bader_charge_e": 1.71}, "Mg": {"coordination": 4.1, "bond_A": 2.05, "bader_charge_e": 1.72}, "N": {"coordination": 3.5, "bond_A": 1.937, "bader_charge_e": -1.72}, "O": {"coordination": 3.1, "bond_A": 1.925, "bader_charge_e": -1.44}}}, "r²SCAN": {"a_A": 3.305, "c_A": 4.741}, "PBEsol": {"a_A": 3.311, "c_A": 4.716}, "LDA": {"a_A": 3.282, "c_A": 4.664}, "gap_eV": {"r²SCAN+rVV10": 1.9, "r²SCAN": 1.86, "PBEsol": 1.39, "LDA": 1.67, "HSE06": 2.73}, "last_filled_and_first_empty_levels'_shifts_from_the_wurtzite_phase_eV": {"HSE06": [0.5, 0.01]}}, "rock salt": {"search": "PET-MAD relaxed 91 starts, of which 91 kept this phase, and r²SCAN+rVV10 refined 6.", "r²SCAN+rVV10": {"a_A": 4.211, "volume_per_cation_site_A3": 18.67, "by_element": {"Ga": {"coordination": 6.0, "bond_A": 2.104, "bader_charge_e": 1.77}, "Mg": {"coordination": 6.0, "bond_A": 2.156, "bader_charge_e": 1.73}, "N": {"coordination": 6.0, "bond_A": 2.104, "bader_charge_e": -1.77}, "O": {"coordination": 6.0, "bond_A": 2.155, "bader_charge_e": -1.45}}}, "r²SCAN": {"a_A": 4.22}, "PBEsol": {"a_A": 4.222}, "LDA": {"a_A": 4.184}, "gap_eV": {"r²SCAN+rVV10": 1.26, "r²SCAN": 1.23, "PBEsol": 0.61, "LDA": 0.66, "HSE06": 2.02}, "last_filled_and_first_empty_levels'_shifts_from_the_wurtzite_phase_eV": {"HSE06": [0.15, -1.06]}, "lowest_sites_found": [{"what": "O", "bonded_sites": ["Ga", "Ga", "Ga", "Ga", "Ga", "Mg"], "nearest_dopant_A": 2.1}]}, "zinc blende": {"search": "PET-MAD relaxed 91 starts, of which 91 kept this phase, and r²SCAN+rVV10 refined 2.", "r²SCAN+rVV10": {"a_A": 4.493, "volume_per_cation_site_A3": 22.67, "by_element": {"Ga": {"coordination": 4.0, "bond_A": 1.943, "bader_charge_e": 1.66}, "Mg": {"coordination": 4.0, "bond_A": 2.022, "bader_charge_e": 1.7}, "N": {"coordination": 4.0, "bond_A": 1.944, "bader_charge_e": -1.66}, "O": {"coordination": 4.0, "bond_A": 2.0, "bader_charge_e": -1.41}}}, "r²SCAN": {"a_A": 4.502}, "PBEsol": {"a_A": 4.502}, "LDA": {"a_A": 4.46}, "gap_eV": {"r²SCAN+rVV10": 2.13, "r²SCAN": 2.13, "PBEsol": 1.66, "LDA": 1.89, "HSE06": 3.01}, "last_filled_and_first_empty_levels'_shifts_from_the_wurtzite_phase_eV": {"HSE06": [0.03, -0.19]}, "lowest_sites_found": [{"what": "O", "bonded_sites": ["Ga", "Ga", "Ga", "Mg"], "nearest_dopant_A": 1.9}]}}, "r²SCAN+rVV10_structure_of_the_wurtzite_phase": {"cell_A": [[9.54, 0.0, 0.0], [0.0, 11.015, 0.0], [0.0, 0.0, 10.351]], "fractional_positions": {"Ga": "0.9995 0.0003 0.0001; 0.1669 0.2504 0.9998; 0.0005 0.1677 0.2499; 0.1666 0.4170 0.2502; 0.9940 0.0026 0.5020; 0.1689 0.2517 0.5000; 0.0008 0.1672 0.7499; 0.1670 0.4169 0.7500; 0.0001 0.4998 0.9999; 0.1668 0.7493 0.0002; 0.9990 0.6663 0.2499; 0.1661 0.9164 0.2425; 0.9993 0.4997 0.5004; 0.1658 0.7438 0.5018; 0.9996 0.6669 0.7505; 0.1687 0.9177 0.7523; 0.3342 0.0005 0.0003; 0.5004 0.2503 0.9998; 0.3335 0.1690 0.2513; 0.5005 0.4166 0.2502; 0.4985 0.2503 0.4993; 0.3335 0.1653 0.7501; 0.5001 0.4164 0.7497; 0.3336 0.4999 0.0000; 0.5004 0.7499 0.9999; 0.3345 0.6664 0.2499; 0.5021 0.9156 0.2512; 0.3340 0.5000 0.4998; 0.5025 0.7506 0.5001; 0.3342 0.6669 0.7499; 0.4985 0.9175 0.7503; 0.6667 0.0004 0.9998; 0.8333 0.2498 0.9999; 0.6665 0.1668 0.2502; 0.8333 0.4165 0.2498; 0.6649 0.9991 0.4995; 0.8332 0.2497 0.5000; 0.6664 0.1667 0.7494; 0.8335 0.4164 0.7502; 0.6669 0.4999 0.9999; 0.8332 0.7501 0.0000; 0.6666 0.6662 0.2502; 0.8323 0.9167 0.2502; 0.6675 0.4995 0.5003; 0.8324 0.7500 0.5005; 0.6666 0.6665 0.7502; 0.8328 0.9167 0.7502", "Mg": "0.3338 0.0003 0.4982", "N": "0.9997 0.0003 0.1897; 0.1661 0.2508 0.1877; 0.0017 0.1662 0.4385; 0.1657 0.4189 0.4385; 0.0011 0.9994 0.6881; 0.1669 0.2506 0.6888; 0.0001 0.1665 0.9383; 0.1667 0.4171 0.9383; 0.9999 0.5002 0.1883; 0.1666 0.7494 0.1898; 0.9992 0.6671 0.4384; 0.0000 0.5005 0.6887; 0.1665 0.7510 0.6880; 0.0000 0.6667 0.9387; 0.1660 0.9163 0.9413; 0.3334 0.0001 0.1911; 0.5009 0.2504 0.1877; 0.3324 0.1737 0.4359; 0.5009 0.4182 0.4384; 0.3325 0.9995 0.6944; 0.5000 0.2502 0.6884; 0.3335 0.1672 0.9397; 0.5001 0.4171 0.9382; 0.3335 0.5000 0.1885; 0.5003 0.7491 0.1877; 0.3334 0.6682 0.4384; 0.5064 0.9123 0.4358; 0.3335 0.5005 0.6882; 0.5006 0.7499 0.6889; 0.3331 0.6668 0.9383; 0.5005 0.9164 0.9398; 0.6674 0.0005 0.1877; 0.8336 0.2499 0.1884; 0.6668 0.1666 0.4386; 0.8339 0.4159 0.4383; 0.6670 0.9999 0.6885; 0.8339 0.2498 0.6883; 0.6668 0.1668 0.9379; 0.8335 0.4165 0.9385; 0.6671 0.4999 0.1882; 0.8333 0.7502 0.1885; 0.6681 0.6651 0.4385; 0.8347 0.9164 0.4384; 0.6672 0.4998 0.6887; 0.8334 0.7501 0.6886; 0.6671 0.6665 0.9384; 0.8336 0.9168 0.9385", "O": "0.1584 0.9122 0.4351"}}, "run_times": ["one phase's search with PET-MAD, and its r²SCAN+rVV10 relaxations in our DFT code, 6 runs (96 atoms): 233 to 635 s each on 8 vCPUs (AMD EPYC, Intel Xeon).", "one route's r²SCAN+rVV10 relaxations and elastic bands in our DFT code, with starts and steps from PET-MAD (96 atoms): 3,922 s on 8 vCPUs (Intel Xeon).", "r²SCAN+rVV10 single points in our DFT code, with a search for lower electronic states and Bader charges (96 atoms): 561 s on 8 vCPUs (Intel Xeon).", "the phases, bands and saddle relaxed again in r²SCAN, in our DFT code, with steps from PET-MAD (96 atoms): 1,109 s on 8 vCPUs (Intel Xeon).", "r²SCAN single points in our DFT code, with a search for lower electronic states (96 atoms): 111 s on 8 vCPUs (AMD EPYC).", "the phases, bands and saddle relaxed again in PBEsol, in our DFT code, with steps from PET-MAD (96 atoms): 416 s on 8 vCPUs (Intel Xeon).", "PBEsol single points in our DFT code, with a search for lower electronic states (96 atoms): 677 s on 8 vCPUs (Intel Xeon).", "the phases, bands and saddle relaxed again in LDA, in our DFT code, with steps from PET-MAD (96 atoms): 341 s on 8 vCPUs (Intel Xeon).", "LDA single points in our DFT code, with a search for lower electronic states (96 atoms): 211 s on 8 vCPUs (Intel Xeon).", "HSE06 single points in our DFT code, with a search for lower electronic states (96 atoms): 5,098 s on 16 vCPUs (Intel Xeon)."]}